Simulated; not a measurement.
{"compound": "Ga(C9H11F6N2O)(Me)2", "formula": "C11H17F6GaN2O", "g_per_mol": 377.0, "ligands_with_charges_guessed_from_their_bond_lengths": {"C9H11F6N2O": "CN(C)CCN=C(C=C([O-])C(F)(F)F)C(F)(F)F, bound by 2 N and 1 O in the start", "Me": "[CH3-], bound by 1 C in the start"}, "crystal": "This packing is hypothetical. The start is the measured structure of In(C9H11F6N2O)(Me)2 (at 173 K, Tsung-Yi Chou et al., 2003, doi:10.1021/ic034588x; COD 4314281), with its In replaced by Ga. A real crystal of the compound, if there is one, may pack or join in another way, which would probably make it less volatile. Some of its sites were disordered, and only one of each was kept. As it's used here, it's in P2_1/c and is made of molecules, with 4 C11H17F6GaN2O in a primitive cell.", "method": "Plane-wave PAW DFT in VASP 6.6.1, at 520 eV, without spin–orbit coupling. rev-vdW-DF2 relaxed the crystal, with its cell and in its starting symmetry unless a mode at Γ proved clearly unstable, and the free molecule. r²SCAN-D4, r²SCAN+rVV10 and, in all but the dearest crystals, PBE0-D4 are single points on those structures. The compound is taken to stay this crystal and to evaporate whole: melting, other crystal forms, the loss of a ligand and decomposition weren't calculated, so a value doesn't show that it can be sublimed. Each molecule is in a cube that keeps it over 9 Å from its images, with a dipole correction. The crystal's k-mesh is 2×2×2 for its energies, in a primitive cell of 10.3×10.6×13.7 Å, and repeats over at least 10.5 Å for its relaxation. PBE0's exact exchange is cut off at 7 Å in both phases. No larger or smaller molecule was tried in the vapour. Every method shares rev-vdW-DF2's harmonic vibrations. The crystal has no thermal expansion or disorder, which overstates the entropy of sublimation and the pressure. The gas is ideal, with one conformer and any mirror image. Above its melting point the real pressure is the liquid's, which is lower. The vibrations come from finite differences, of 0.015 Å in the gas and 0.015 Å in the crystal, in a cell of 152 atoms at one k-point, with Phonopy and no dipole–dipole correction. Imaginary modes count as real, and none as under 8 cm⁻¹. By our own approximation, each group that can turn has a weak further spring, so that its entropy tends to a free rotor's and doesn't grow without limit.", "known_errors": ["In a check against measurements, rev-vdW-DF2 met our marks for enthalpies and temperatures, but missed our mark for changes between like compounds. They're mostly halides, carbonyls, cyclopentadienyls and β-diketonates, with no amide or alkoxide. Some vibrations, single points and gases' shapes were redone after its first scores.", "On 69 measured crystals the enthalpy's mean error was 13% in rev-vdW-DF2, 13% in r²SCAN-D4, 19% in r²SCAN+rVV10 and 11% in PBE0-D4, with biases of +8%, +3%, +17% and +3%. Part of that is the measurements', as two of one compound differ by 13% on average, in the 39 that have several. In rev-vdW-DF2 the change between 92 like pairs was off by 14 kJ/mol (81% of its mean size), with the right sign in 40 of the 53 changes of 10 kJ/mol or more.", "On 29, the kelvins at which a measured pressure is reached were off by 8%, 12%, 8% and 12%, in that order of methods, and the pressures by a mean 1.0, 1.6, 1.0 and 1.7 powers of ten. For the 16 metal-organics, hypothetical packings included, log10 of the calculated pressure over the measured one averaged +1.2, +1.9, +0.1 and +2.4, and 9 M(acac)3's entropies of sublimation were 12 to 20% too high, which r²SCAN+rVV10's high enthalpies offset.", "Hypothetical packings were off by 24% in 25 enthalpies and 15% in 6 temperatures, in rev-vdW-DF2. The worst temperature, ZrBr4's, was off by -44%.", "A second DFT program, our DFT code, repeated 44 early crystals' static energies on the same structures. It differed by a mean 1.5% in r²SCAN+rVV10, but was always lower in rev-vdW-DF2: by 4 to 7% for compounds with carbon, and by up to 18% for halides.", "In small crystals, 680 eV (six tested) or finer grids (five) moved the static energies by 0.6% at most. Another 3 Å on the least vacuum and the mesh's least repeat (eleven) moved them by up to 0.3%, or 2% in SbI3. A larger cell for the vibrations moved six crystals' entropies by up to 1.6%, and their lowest optical modes by up to 7%, but in 39 whose first cell had forces of over 0.04 eV/Å it moved the entropy by up to 6%, and in 17 of those a low mode by 10 to 58%. ", "For a random 30 early molecules of over 35 atoms, a longer search of the gas's shapes, from another seed, gained at most 0.6 kJ/mol (0.3% of the static energy). "], "spin": {"net_unpaired_electrons": "0", "about": "No other spin of the crystal's own molecule was calculated."}, "sublimation": [{"change": "Ga(C9H11F6N2O)(Me)2, crystal → Ga(C9H11F6N2O)(Me)2, gas", "static_energy_kJ_per_mol": {"rev-vdW-DF2": 106.6, "r²SCAN-D4": 102.1, "r²SCAN+rVV10": 118.9, "PBE0-D4": 93.0, "range": "25.9 kJ/mol, 25% of their mean size"}, "enthalpy_at_298_K_kJ_per_mol": {"rev-vdW-DF2": 100.5, "r²SCAN-D4": 96.0, "r²SCAN+rVV10": 112.7, "PBE0-D4": 86.8, "range": "25.9 kJ/mol, 26% of their mean size"}, "entropy_at_298_K_and_1_bar_J_per_mol_K": 231, "zero_point_change_kJ_per_mol": -4.5}], "vapour_pressure_over_the_crystal": {"°C": [25, 75, 125], "log10_Pa": {"r²SCAN-D4": [0.3, 2.7, 4.4], "r²SCAN+rVV10": [-2.7, 0.1, 2.2], "PBE0-D4": [1.9, 4.0, 5.6]}, "K_at_which_it_is_133_Pa_(1_Torr)": {"rev-vdW-DF2": 351, "r²SCAN-D4": 336, "r²SCAN+rVV10": 395, "PBE0-D4": 303, "range": "92 K, 27% of their mean size"}}, "parts_of_the_first_static_energy_kJ_per_mol": {"parting_the_rigid_molecules_in_rev-vdW-DF2": 115.2, "their_relaxing_in_the_gas_in_rev-vdW-DF2": -8.6, "the_D4_term_of_r²SCAN-D4": 60.0, "the_D4_term_of_PBE0-D4": 94.9}, "in_rev-vdW-DF2": {"mean_bonds_Å": {"relaxed_crystal": {"Ga–O": 2.195, "Ga–N": 2.205, "Ga–C": 1.979}, "gas": {"Ga–O": 2.126, "Ga–N": 2.248, "Ga–C": 1.973}}, "crystal": {"density_g_per_cm3": 1.685, "short_contacts_between_molecules_Å": {"F···H": 2.31, "F···C": 2.99, "O···H": 2.54, "Ga···C": 3.9}, "lowest_optical_modes_at_Γ_cm-1": "7i 7 8 9 22 24 26 28 33 35 38 38", "space_group": "P2_1/c", "hall_symbol": "-P 2ybc", "cell_Å_and_degrees": [10.325, 10.573, 16.048, 90.0, 121.974, 90.0], "fractional_sites": "Ga 0.1333 0.8962 0.8889; F 0.1861 0.3379 0.9136; F 0.3821 0.3014 0.8990; F 0.4194 0.3517 0.0428; F 0.3956 0.8948 0.2487; F 0.5937 0.8681 0.2339; F 0.5398 0.0549 0.2652; O 0.2449 0.0772 0.8990; N 0.2949 0.8801 0.0404; N 0.0687 0.7025 0.9227; C 0.3809 0.1003 0.0737; C 0.3165 0.1417 0.9773; C 0.3748 0.9737 0.1001; C 0.3283 0.2833 0.9595; C 0.4752 0.9478 0.2118; C 0.3000 0.7537 0.0807; C 0.9991 0.6182 0.8366; C 0.9656 0.7126 0.9598; C 0.2211 0.6569 0.9989; C 0.1990 0.8273 0.8023; C 0.9420 0.9813 0.8579; H 0.4450 0.1683 0.1322; H 0.4181 0.7231 0.1310; H 0.2440 0.7566 0.1232; H 0.9705 0.5255 0.8549; H 0.0792 0.6026 0.8123; H 0.8939 0.6606 0.7760; H 0.9551 0.6201 0.9882; H 0.8519 0.7420 0.8995; H 0.0070 0.7831 0.0188; H 0.2143 0.5655 0.0303; H 0.2872 0.6409 0.9639; H 0.2509 0.9043 0.7838; H 0.0996 0.7909 0.7339; H 0.2832 0.7504 0.8365; H 0.8430 0.9353 0.7943; H 0.9435 0.0811 0.8388; H 0.9245 0.9781 0.9198"}, "gas": {"Ga(C9H11F6N2O)(Me)2": {"search": "The learned potential OrbMol-v2 relaxed 16 shaken starts, with any groups turned, and no other isomer tried. DFT relaxed the shape that it has in the crystal's start, and the potential's lowest. They ended within 0.3 kJ/mol.", "ligand_atoms_at_bonding_distance": "Ga has 2 C and 2 N and 1 O", "dipole_D": 6.96, "symmetry_within_0.3_Å": {"symmetry_number": 1, "is_chiral": true}, "lowest_modes_cm-1": "19 28 39 44 61 78 98 112 113 122 123 147", "structure_Å": "Ga 0.963 0.693 1.172; F -0.951 3.518 -1.881; F -2.823 3.100 -0.811; F -2.420 2.130 -2.741; F 0.191 -3.023 -1.690; F -1.716 -3.179 -0.590; F -1.646 -2.213 -2.548; O -0.670 1.753 0.316; N -0.014 -1.016 0.468; N 2.348 -1.157 1.837; C -1.112 0.128 -1.378; C -1.143 1.401 -0.805; C -0.657 -1.014 -0.687; C -1.845 2.537 -1.571; C -0.968 -2.353 -1.382; C 0.248 -2.268 1.194; C 3.267 -0.820 2.929; C 3.094 -1.740 0.714; C 1.268 -2.034 2.304; C 0.461 1.225 3.003; C 2.275 1.382 -0.131; H -1.566 -0.006 -2.354; H -0.685 -2.646 1.646; H 0.614 -3.054 0.518; H 3.831 -1.711 3.271; H 2.702 -0.414 3.778; H 3.984 -0.061 2.585; H 3.548 -2.712 0.995; H 3.895 -1.050 0.418; H 2.437 -1.889 -0.153; H 1.656 -3.015 2.653; H 0.796 -1.537 3.165; H -0.015 2.213 2.929; H 1.316 1.308 3.688; H -0.277 0.538 3.444; H 3.300 1.365 0.270; H 2.024 2.423 -0.383; H 2.263 0.796 -1.064"}}}, "run_times": ["r²SCAN single point on a molecule, to choose its spin, in VASP (38 atoms): 95 s on 16 vCPUs (AMD EPYC).", "rev-vdW-DF2 relaxation of a crystal and its cell in VASP (152 atoms): 1,370 s on 16 vCPUs (AMD EPYC).", "rev-vdW-DF2 force constants of a crystal by finite differences in VASP, 3 runs (152 atoms): 3,921 to 4,926 s each on 16 vCPUs (AMD EPYC).", "phonons and free energies from the force constants, in Phonopy (152 atoms): 5 s on 4 vCPUs (AMD EPYC).", "single points on a crystal, up to r²SCAN+rVV10, in VASP (152 atoms): 1,069 s on 16 vCPUs (AMD EPYC).", "single points on a crystal, up to PBE0, in VASP (152 atoms): 9,747 s on 32 vCPUs (AMD EPYC).", "rev-vdW-DF2 single point on a molecule in its crystal's shape, in VASP (38 atoms): 151 s on 16 vCPUs (AMD EPYC).", "a search of a molecule's shapes, with the learned potential OrbMol-v2 (38 atoms): 37 s on 8 vCPUs (Intel Xeon).", "rev-vdW-DF2 relaxation of a molecule in VASP, 2 runs (38 atoms): 1,145 to 1,890 s each on 16 vCPUs (AMD EPYC).", "rev-vdW-DF2 force constants of a molecule by finite differences in VASP, 5 runs (38 atoms): 1,692 to 2,980 s each on 16 vCPUs (AMD EPYC, Intel Xeon).", "single points on a molecule, up to r²SCAN+rVV10, in VASP (38 atoms): 519 s on 16 vCPUs (AMD EPYC).", "single points on a molecule, up to PBE0, in VASP (38 atoms): 522 s on 16 vCPUs (AMD EPYC)."]}